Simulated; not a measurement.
{"formula": "SiC", "space_group": "F-43m", "property": "a dopant's or impurity's charge states, levels and formation energy", "of": {"defect": "Li on Si's site"}, "series": ["Guests on Si's site in SiC (F-43m)", "Li on Si's site in different crystals"], "results": {"r²SCAN": {"method": {"name": "r²SCAN supercell at one k-point, searched from several starting structures in PBEsol, corrected for its size, and set against HSE06's band edges, with the energies of the states that are stable or nearly so from a larger supercell of 144 atoms", "program": "VASP 6.6.1 for the supercells and the alignment of the band edges, and our DFT code for the host's permittivities, gap in HSE06 and competing phases, with our own scripts for the search, the relaxations and the size correction", "known_error": "As it's run here, against 16 measured levels of s and p elements on a site (12 in Si or Ge), this method was 0.09 eV off on average, or 7% of the gap (34% at worst), where guessing mid-gap is 31% off. That passed our mark. It gave no value for 2 more. The tests of the method as it's run here weren't blind: the calculation, and our rules for which values count, were refined after results on those cases had been seen, though nothing was fitted to them. Formation energies were checked only for 8 interstitial 3d metals in Si, and were 0.43 eV (16%) from measured ones on average, and mostly too low.", "formation_energies": "They are VASP's, all raised by 0.03 eV, which is our DFT code's difference from it on single points at a charge of 0, each with its own elements. That is because VASP's PAW files here are lighter."}, "values": {"host_band_gap_in_HSE06_eV": 2.23, "stable_charges": [0, -1, -2], "further_charges_may_be_stable": true, "transition_levels": [{"charges": "0/-1", "above_valence_band_eV": 1.41, "below_conduction_band_eV": 0.82}, {"charges": "-1/-2", "above_valence_band_eV": 1.88, "below_conduction_band_eV": 0.34}], "formation_energy_with_fermi_level_at_valence_band_top_eV": {"0": 5.08, "-1": 6.49, "-2": 8.37, "-3": 10.73}, "formation_energy_with_fermi_level_in_mid_gap_eV": 5.08, "growth_for_these_energies": {"favours_the_defect": "most", "chemical_potentials_from_elements_at_0_K_eV": {"Li": -0.17, "Si": -0.58}, "in_equilibrium_with": ["solid LiC₁₂ from the Materials Project", "solid Li₄C₃ from OQMD"]}, "unpaired_electrons": {"0": 3, "-1": 2, "-2": 1}}, "bader_charges": {"method": "Bader's partition of r²SCAN's density in our DFT code, on VASP's structures and spins, in units of e. They are usually much smaller than formal charges.", "by_the_cell's_charge": {"0": {"guest": 0.86, "atom_that_it_replaces": 2.89, "nearest_neighbours": [{"element": "C", "count": 4, "mean_charge": -2.5, "in_the_perfect_crystal": -2.89}]}, "−1": {"guest": 0.85, "atom_that_it_replaces": 2.89, "nearest_neighbours": [{"element": "C", "count": 4, "mean_charge": -2.62, "in_the_perfect_crystal": -2.89}]}, "−2": {"guest": 0.84, "atom_that_it_replaces": 2.89, "nearest_neighbours": [{"element": "C", "count": 4, "mean_charge": -2.75, "in_the_perfect_crystal": -2.89}]}}}, "second_code": {"method": "Our DFT code repeated the stable states in r²SCAN as single points on VASP's structures and spins, with its own PAW files and its own energies of the elements. It then searched each for a lower electronic state, with the spin free and the atoms held. The structures, the band edges, any change in a larger supercell and any hydrogen-like estimate are taken from the first calculation, so those aren't checked.", "levels_above_valence_band": {"(0/−1)": {"VASP_eV": 1.41, "dft_eV": 1.39, "difference_as_percent_of_the_gap": -0.7}, "(−1/−2)": {"VASP_eV": 1.88, "dft_eV": 1.85, "difference_as_percent_of_the_gap": -1.4}}, "formation_energy_from_the_elements_in_mid_gap": {"VASP_eV": 5.46, "dft_eV": 5.49, "difference_as_percent": 0.5}, "search_by_charge": {"0": "It found no state more than 0.05 eV lower.", "−1": "It found no state more than 0.05 eV lower.", "−2": "It found no state more than 0.05 eV lower."}}}, "HSE06": {"method": {"name": "HSE06 supercell at one k-point, with the atoms relaxed from where r²SCAN left them after a search in PBEsol, and from its own state with a further hole, and corrected for its size, with r²SCAN's changes of energy in a larger supercell of 144 atoms", "program": "Our DFT code, after the semilocal runs in VASP 6.6.1, with our own scripts for the search, the relaxations and the size correction", "known_error": "As it's run here, against 18 measured levels of s and p elements on a site (13 in Si or Ge), this method was 0.08 eV off on average, or 9% of the gap (36% at worst), and mostly too high, where guessing mid-gap is 32% off. That passed our mark. The tests of the method as it's run here weren't blind: the calculation, and our rules for which values count, were refined after results on those cases had been seen, though nothing was fitted to them."}, "values": {"host_band_gap_eV": 2.23, "stable_charges": [1, 0, -1, -2, -3], "transition_levels": [{"charges": "+1/0", "above_valence_band_eV": 0.36, "below_conduction_band_eV": 1.87}, {"charges": "0/-1", "above_valence_band_eV": 1.22, "below_conduction_band_eV": 1.01}, {"charges": "-1/-2", "above_valence_band_eV": 1.69, "below_conduction_band_eV": 0.54}, {"charges": "-2/-3", "above_valence_band_eV": 2.16, "below_conduction_band_eV": 0.06}], "capture_of_a_carrier": {"charge_before": -1, "captures": "hole", "zero_phonon_line_eV": 1.22, "relaxation_energy_eV": 0.36, "mean_phonon_energy_meV": 74, "huang_rhys_factor": 4.8, "classical_barrier_to_nonradiative_capture_eV": 0.52, "emission_peak_if_radiative_eV": 0.86, "emission_width_at_300_K_eV": 0.4}}}, "DD-RSH-CAM": {"method": {"name": "DD-RSH-CAM supercell at one k-point, with the atoms relaxed from where r²SCAN left them after a search in PBEsol, and from its own state with a further hole, and corrected for its size, with r²SCAN's changes of energy in a larger supercell of 144 atoms", "program": "Our DFT code, after the semilocal runs in VASP 6.6.1, with our own scripts for the search, the relaxations and the size correction", "known_error": "As it's run here, against 16 measured levels of s and p elements on a site (13 in Si or Ge), this method was 0.10 eV off on average, or 10% of the gap (42% at worst), and mostly too high, where guessing mid-gap is 31% off. That passed our mark. It gave no value for 2 more. The tests of the method as it's run here weren't blind: the calculation, and our rules for which values count, were refined after results on those cases had been seen, though nothing was fitted to them."}, "values": {"host_band_gap_eV": 2.44, "stable_charges": [1, 0, -1, -2, -3], "transition_levels": [{"charges": "+1/0", "above_valence_band_eV": 0.52, "below_conduction_band_eV": 1.93}, {"charges": "0/-1", "above_valence_band_eV": 1.41, "below_conduction_band_eV": 1.03}, {"charges": "-1/-2", "above_valence_band_eV": 1.87, "below_conduction_band_eV": 0.57}, {"charges": "-2/-3", "above_valence_band_eV": 2.36, "below_conduction_band_eV": 0.09}]}}}, "formation_energy_from_the_elements_in_mid_gap": {"about": "The guest comes from its element at 0 K, and any atom that it replaces returns to its own, so no compound limits their chemical potentials. The Fermi level is in the middle of HSE06's gap, and each method has its own lowest charge there. The elements have r²SCAN's structures and magnetic orders in each method, but for weak moments and moves worth under 0.05 eV, and any change that r²SCAN found in a larger supercell is added in each, unless the notes on HSE06 say otherwise. Unless it's noted otherwise, the r²SCAN and rev-vdW-DF2 values are VASP's, shifted by our DFT code's difference from it on single points in r²SCAN. The HSE06 value comes from the same code and supercells as its levels, with no dispersion forces. The rev-vdW-DF2 value comes from single points in VASP on r²SCAN's structures and spins, at each charge within 0.5 eV of the lowest in r²SCAN. HSE06's and rev-vdW-DF2's formation energies haven't been checked against measurements.", "r²SCAN": {"program": "VASP, shifted towards our DFT code", "charge": 0, "energy_eV": 5.49}, "HSE06": {"program": "our DFT code", "charge": 0, "energy_eV": 6.04, "by_charge_with_fermi_level_at_valence_band_top_eV": {"+1": 5.68, "0": 6.04, "−1": 7.26, "−2": 8.95, "−3": 11.11}}, "rev-vdW-DF2": {"program": "VASP, shifted towards our DFT code", "charge": 0, "energy_eV": 5.55}, "agreement": {"on_the_sign": "they agree", "spread_eV": 0.55, "spread_as_percent_of_the_mean_size": 10}}, "explaining_quantities": {"about": "These are for the first supercell, and the charges that came out stable, except those whose energy is only an estimate. Each functional relaxes from the last one's structure, and stops once it's predicted to gain under 8 meV more (16 in r²SCAN, after its first step), so distances may be a few hundredths of an Å off its own minimum, or still the last one's. One k-point can split bonds that should be equal, by as much as 6% for a soft centre in a narrow gap, and so a splitting of that size doesn't show a real distortion. A guest's move off its site may be false too. Orbitals are Kohn–Sham ones at the supercell's one k-point, which misses the band edges, and count from that functional's own valence-band top with no correction for the cell's charge, so they aren't transition levels. The nearest atoms needn't all be bonded.", "host_band_edges_on_r²SCAN's_structure_with_the_mean_potentials_aligned": {"r²SCAN": {"valence_band_top_eV": 0.0, "conduction_band_bottom_eV": 1.72}, "HSE06": {"valence_band_top_eV": -0.49, "conduction_band_bottom_eV": 1.74}}, "host_static_permittivity_in_r²SCAN_principal_values": [9.9, 9.9, 9.9], "r²SCAN": {"moments_and_shares": "within VASP's atomic spheres", "nearest_atoms_of_the_replaced_atom_Å": {"C": [1.89, 1.89, 1.89, 1.89]}, "by_charge": {"0": {"no_atom_moved_in_this_functional": true, "nearest_atoms_Å": {"C": [2.07, 2.08, 2.08, 2.09]}, "guest_off_its_site_Å": 0.01, "largest_move_of_a_host_atom_Å": 0.2, "the_cell's_moment_μB": 3, "moment_on_the_guest_μB": 0.11, "highest_filled_orbital": {"eV": -0.05, "percent_on_the_guest": 1}, "lowest_empty_orbital": {"eV": 0.92, "percent_on_the_guest": 9}}, "-1": {"nearest_atoms_Å": {"C": [2.0, 2.01, 2.14, 2.14]}, "guest_off_its_site_Å": 0.03, "largest_move_of_a_host_atom_Å": 0.23, "the_cell's_moment_μB": 2, "moment_on_the_guest_μB": 0.06, "highest_filled_orbital": {"eV": 0.58, "percent_on_the_guest": 9}, "lowest_empty_orbital": {"eV": 1.09, "percent_on_the_guest": 8}}, "-2": {"nearest_atoms_Å": {"C": [2.0, 2.0, 2.02, 2.2]}, "guest_off_its_site_Å": 0.08, "largest_move_of_a_host_atom_Å": 0.23, "the_cell's_moment_μB": 1, "moment_on_the_guest_μB": 0.02, "highest_filled_orbital": {"eV": 0.76, "percent_on_the_guest": 9}, "lowest_empty_orbital": {"eV": 1.35, "percent_on_the_guest": 6}}}}, "HSE06": {"moments_and_shares": "Hirshfeld's and Voronoi's, in our DFT code", "nearest_atoms_of_the_replaced_atom_Å": {"C": [1.89, 1.89, 1.89, 1.89]}, "by_charge": {"+1": {"nearest_atoms_Å": {"C": [2.1, 2.1, 2.11, 2.19]}, "guest_off_its_site_Å": 0.09, "largest_move_of_a_host_atom_Å": 0.24, "the_cell's_moment_μB": 2, "moment_on_the_guest_μB": 0.1, "highest_filled_orbital": {"eV": -0.25, "percent_on_the_guest": 1}, "lowest_empty_orbital": {"eV": 1.04, "percent_on_the_guest": 10}}, "0": {"nearest_atoms_Å": {"C": [2.08, 2.09, 2.09, 2.09]}, "guest_off_its_site_Å": 0.01, "largest_move_of_a_host_atom_Å": 0.2, "the_cell's_moment_μB": 3, "moment_on_the_guest_μB": 0.12, "highest_filled_orbital": {"eV": 0.16, "percent_on_the_guest": 12}, "lowest_empty_orbital": {"eV": 1.55, "percent_on_the_guest": 9}}, "-1": {"nearest_atoms_Å": {"C": [1.99, 2.0, 2.15, 2.15]}, "guest_off_its_site_Å": 0.06, "largest_move_of_a_host_atom_Å": 0.23, "the_cell's_moment_μB": 2, "moment_on_the_guest_μB": 0.07, "highest_filled_orbital": {"eV": 0.61, "percent_on_the_guest": 8}, "lowest_empty_orbital": {"eV": 1.62, "percent_on_the_guest": 8}}, "-2": {"nearest_atoms_Å": {"C": [2.0, 2.0, 2.01, 2.22]}, "guest_off_its_site_Å": 0.1, "largest_move_of_a_host_atom_Å": 0.23, "the_cell's_moment_μB": 1, "moment_on_the_guest_μB": 0.03, "highest_filled_orbital": {"eV": 0.72, "percent_on_the_guest": 8}, "lowest_empty_orbital": {"eV": 1.94, "percent_on_the_guest": 7}}, "-3": {"nearest_atoms_Å": {"C": [2.04, 2.04, 2.04, 2.04]}, "guest_off_its_site_Å": 0.01, "largest_move_of_a_host_atom_Å": 0.16, "the_cell's_moment_μB": 0, "highest_filled_orbital": {"eV": 0.87, "percent_on_the_guest": 7}, "lowest_empty_orbital": {"eV": 3.2, "percent_on_the_guest": 1}}}}, "DD-RSH-CAM": {"moments_and_shares": "Hirshfeld's and Voronoi's, in our DFT code", "nearest_atoms_of_the_replaced_atom_Å": {"C": [1.89, 1.89, 1.89, 1.89]}, "by_charge": {"+1": {"nearest_atoms_Å": {"C": [2.09, 2.1, 2.11, 2.19]}, "guest_off_its_site_Å": 0.09, "largest_move_of_a_host_atom_Å": 0.24, "the_cell's_moment_μB": 2, "moment_on_the_guest_μB": 0.1, "highest_filled_orbital": {"eV": -0.26, "percent_on_the_guest": 1}, "lowest_empty_orbital": {"eV": 1.35, "percent_on_the_guest": 11}}, "0": {"nearest_atoms_Å": {"C": [2.08, 2.09, 2.09, 2.09]}, "guest_off_its_site_Å": 0.01, "largest_move_of_a_host_atom_Å": 0.2, "the_cell's_moment_μB": 3, "moment_on_the_guest_μB": 0.12, "highest_filled_orbital": {"eV": 0.15, "percent_on_the_guest": 12}, "lowest_empty_orbital": {"eV": 1.87, "percent_on_the_guest": 9}}, "-1": {"nearest_atoms_Å": {"C": [1.99, 2.0, 2.15, 2.15]}, "guest_off_its_site_Å": 0.06, "largest_move_of_a_host_atom_Å": 0.23, "the_cell's_moment_μB": 2, "moment_on_the_guest_μB": 0.07, "highest_filled_orbital": {"eV": 0.63, "percent_on_the_guest": 8}, "lowest_empty_orbital": {"eV": 1.95, "percent_on_the_guest": 8}}, "-2": {"nearest_atoms_Å": {"C": [2.0, 2.0, 2.01, 2.22]}, "guest_off_its_site_Å": 0.09, "largest_move_of_a_host_atom_Å": 0.23, "the_cell's_moment_μB": 1, "moment_on_the_guest_μB": 0.03, "highest_filled_orbital": {"eV": 0.74, "percent_on_the_guest": 8}, "lowest_empty_orbital": {"eV": 2.29, "percent_on_the_guest": 7}}, "-3": {"nearest_atoms_Å": {"C": [2.03, 2.03, 2.04, 2.04]}, "guest_off_its_site_Å": 0.01, "largest_move_of_a_host_atom_Å": 0.16, "the_cell's_moment_μB": 0, "highest_filled_orbital": {"eV": 0.88, "percent_on_the_guest": 7}, "lowest_empty_orbital": {"eV": 3.44, "percent_on_the_guest": 1}}}}}, "structure": {"host": {"relaxed_in": "r²SCAN", "relaxed_by": "our DFT code", "cell": {"a": 4.357}, "sites": [["Si", "4a", 0, 0, 0], ["C", "4c", 0.25, 0.25, 0.25]], "starting_structure": "a measured one from the Crystallography Open Database"}, "defect_in_r²SCAN": {"supercell_vectors_Å": [[0.0, -4.357, 8.713], [8.713, 0.0, 4.357], [-4.357, 8.713, 0.0]], "the_16_nearest_atoms_from_the_guest_by_charge_Å": {"0": [["C", 1.2, 1.19, 1.2], ["C", -1.21, 1.19, -1.21], ["C", -1.2, -1.21, 1.2], ["C", 1.2, -1.21, -1.2], ["Si", -0.01, 2.17, 2.18], ["Si", 2.18, 2.17, -0.01], ["Si", -2.19, 2.17, 0.0], ["Si", 0.01, 2.17, -2.19], ["Si", 2.19, -0.02, 2.18], ["Si", -2.19, 0.0, 2.18], ["Si", 2.18, -0.01, -2.19], ["Si", -2.19, -0.02, -2.19], ["Si", -2.19, -2.19, -0.01], ["Si", 0.01, -2.2, 2.18], ["Si", 2.18, -2.2, 0.01], ["Si", -0.02, -2.2, -2.19]], "-1": [["C", -1.11, -1.18, 1.18], ["C", -1.12, 1.18, -1.18], ["C", 1.26, 1.22, 1.22], ["C", 1.26, -1.23, -1.22], ["Si", -2.12, -2.16, 0.03], ["Si", -2.12, -0.03, 2.16], ["Si", -2.12, 2.16, -0.03], ["Si", -2.13, 0.03, -2.16], ["Si", 0.0, -2.17, 2.18], ["Si", 0.0, 2.17, -2.18], ["Si", 0.01, 2.19, 2.19], ["Si", 0.01, -2.19, -2.19], ["Si", 2.22, 2.19, -0.02], ["Si", 2.21, 0.02, -2.2], ["Si", 2.22, -2.2, 0.03], ["Si", 2.22, -0.02, 2.2]], "-2": [["C", -1.12, -1.1, 1.23], ["C", 1.22, -1.11, -1.13], ["C", -1.12, 1.24, -1.13], ["C", 1.27, 1.28, 1.26], ["Si", -2.11, -2.09, 0.07], ["Si", 0.06, -2.1, -2.11], ["Si", -2.11, 0.1, -2.12], ["Si", 2.2, -2.11, 0.02], ["Si", 0.02, -2.1, 2.21], ["Si", -2.12, 0.04, 2.2], ["Si", 2.2, 0.03, -2.13], ["Si", -2.12, 2.22, 0.0], ["Si", 0.01, 2.22, -2.13], ["Si", 2.23, 0.04, 2.23], ["Si", 0.02, 2.25, 2.22], ["Si", 2.23, 2.24, 0.01]]}}}, "notes": {"on all the methods": ["Charges from +1 to −3 were calculated, in a supercell of 72 atoms whose images lie 9.7 Å apart. There, at one mean-value k-point, away from Γ, VASP relaxed 44 defect structures with PBEsol, and then, with r²SCAN, the best at each charge that the defect held. A relaxation stops, often at its first step in the second functional, once it is predicted to gain under 4 meV more in the first or 8 meV in the second (16 after its first step), and that gain is counted. One that runs out of steps may have up to 50 meV left. The size correction (after Kumagai and Oba) uses a static permittivity of 9.9. Of the structures in PBEsol, 28 began from random distortions, at charges of +1, 0, −1, −2 and −3. Where PBEsol left other forms near the best there, the lowest few were relaxed in r²SCAN too. That stage found no clearly lower state that is counted.", "Only the nearest neighbours are listed, so longer bonds may be left out.", "Every value leaves out spin–orbit coupling, which in r²SCAN hardly changes the host's gap.", "The host was relaxed with its symmetry kept. On a coarser k-mesh that both codes took, VASP's gap with the supercell's PAW files differs from our DFT code's in HSE06 by +0.004 eV (+0.2%), and in DD-RSH-CAM by +0.025 eV (+1.0%).", "DD-RSH-CAM's share of exact exchange comes from the electronic permittivity in r²SCAN, and wasn't made self-consistent. Fitted to the screening in the random-phase approximation on r²SCAN's bands, its inverse range is 1.45 Å⁻¹.", "The search can still miss a lower structure. In 91 settled defects of a random sample, twelve further random starting structures at each charge that they held lowered the least energy at some Fermi level by over 0.1 eV in 11, in r²SCAN's first supercell. The median of those falls was 0.4 eV (17% of the gap), and the largest 1.9 eV. Counting unstable charges too, 27 of 424 states fell by over 0.1 eV. This record's values include no such further random structures.", "To scale any error here, 0.1 eV is 4.5% of this crystal's gap in HSE06. The tests and other runs of ours that the methods' notes cite mostly used earlier builds of the programs."], "on r²SCAN": ["Aligned by the mean electrostatic potential, HSE06's valence-band top lies 0.49 eV below r²SCAN's, and its conduction-band bottom 0.01 eV above r²SCAN's, whose gap is 1.72 eV with the supercell's settings. Unless it is said below, a deep level stays put while those edges move, so its depth changes by that edge's shift.", "With r²SCAN, VASP also relaxed the states that are stable or nearly so in a larger supercell, of 144 atoms whose images lie 12.7 Å apart, and corrected them likewise. That changed their energies by −0.02 eV at 0, −0.01 eV at −1, −0.03 eV at −2 and −0.12 eV at −3. The results include those changes, while the structures and the relaxation that follows a capture are the first cell's. Any other charge takes the change of the nearest one that was repeated. Counting from the valence-band top, the first cell alone gave (0/−1) at 1.40 eV; (−1/−2) at 1.90 eV.", "It isn't clear whether one of its orbitals shifts with a band edge from r²SCAN to HSE06, which leaves its donor level (between 1.70 and 2.23 eV below the conduction-band bottom) unsettled.", "At a charge of −2, with one unpaired electron and 53% of the atoms' spin on one C, it has 4 C at 2.00 to 2.20 Å, where Si had 4 C at 1.89 Å. At a charge of −1, with two unpaired electrons and 53% of the atoms' spin on two C, it has 4 C at 2.00 to 2.14 Å, where Si had 4 C at 1.89 Å. At a charge of 0, with three unpaired electrons and 62% of the atoms' spin on four C, it has 4 C at 2.08 Å, where Si had 4 C at 1.89 Å.", "Of that relaxation, 0.11 eV is the correction for the cell's size, mostly for the ions' polarisation beyond it. The motion and its forces are only those within the cell. By the forces that set off that motion, the phonons' mean energy is 71 meV, and so the Huang–Rhys factor is 5.0. That makes the band 0.37 eV wide at half its height in the cold, and 0.40 eV at 300 K. The two states' parabolas cross 0.79 eV up, which is the classical barrier to capture without light. Any error in HSE06's gap passes into these energies. Stiff modes rule the phonons' mean energy, so the Huang–Rhys factor is a lower bound. In our tests of an earlier version of this method in GaN, emission peaks were 0.15 to 0.9 eV too low, or 4 to 26% of its gap.", "These further numbers aren't settled. A state at a charge of +1 isn't counted, since a carrier is too loosely held for this method to be trusted on its energy. If it is counted, then by r²SCAN's own states, at +1, 0, −1, −2 and −3, (+1/0) lies 0.03 eV above the valence-band top. A carrier in a wide orbital is counted from its band edge there, and moves with it from r²SCAN to HSE06. The energy of so spread a hole depends on the cell. At its one k-point, the perfect crystal's highest filled level lies 0.10 eV below the valence-band top.", "The size correction reaches 2.6 eV in the first supercell, so the energy at a charge of −3 is less sure.", "The chemical potentials rest on energies at 0 K in r²SCAN, by our DFT code, of the elements, the host and any competing phases, each relaxed within its symmetry and searched for lower magnetic states in small cells. Those phases were picked from lists of known and predicted crystals by earlier calculations and learned potentials' estimates, so one may have been missed. Unmeasured cells that seem to be only the host with a little of the guest weren't counted.", "The potentials depend on a compound of which our lists have no measured structure. If it isn't really so stable, the defect would usually cost less."], "on HSE06": ["Our DFT code then relaxed the perfect cell and six of the defect's structures in HSE06, on the same lattice. The perfect cell's atoms hardly moved. The valence-band top is the perfect cell's highest level, moved by HSE06's step from its k-point to the true top, and the gap of 2.2 eV is HSE06's by our DFT code.", "At each structure's end our DFT code searched for a lower electronic state, with the net spin free. The atoms were held in that search, so it can miss a state that is lower only once they have moved. For the states that count it found none more than 0.03 eV lower.", "At a charge of +1 the defect was also relaxed from this hybrid's state at a charge of 0, with a further hole put on another C nearby, which gave no clearly lower state with that hole trapped.", "With r²SCAN, VASP also relaxed the states that are stable or nearly so in a larger supercell, of 144 atoms whose images lie 12.7 Å apart, and corrected them likewise. That changed their energies by −0.02 eV at 0, −0.01 eV at −1, −0.03 eV at −2 and −0.12 eV at −3. HSE06 wasn't run in that cell, and its energies at those charges are given the same changes. Any other charge takes the change of the nearest one that was repeated.", "As the Fermi level rises through the gap, the defect's charge goes from +1 to 0, then −1, then −2, then −3. (+1/0) lies 0.36 eV above the valence-band top and 1.87 eV below the conduction-band bottom. (0/−1) lies 1.22 eV above the valence-band top and 1.01 eV below the conduction-band bottom. (−1/−2) lies 1.69 eV above the valence-band top and 0.54 eV below the conduction-band bottom. (−2/−3) lies 2.16 eV above the valence-band top and 0.06 eV below the conduction-band bottom.", "At a charge of −3, it has 4 C at 2.04 Å, where Si had 4 C at 1.89 Å. At a charge of −2, with one unpaired electron and 51% of the atoms' spin on one C, it has 4 C at 2.00 to 2.22 Å, where Si had 4 C at 1.89 Å. At a charge of −1, with two unpaired electrons and 50% of the atoms' spin on two C, it has 4 C at 1.99 to 2.15 Å, where Si had 4 C at 1.89 Å. At a charge of 0, with three unpaired electrons and 59% of the atoms' spin on four C, it has 4 C at 2.09 Å, where Si had 4 C at 1.89 Å. At a charge of +1, with two unpaired electrons and 60% of the atoms' spin on four C, it has 4 C at 2.10 to 2.19 Å, where Si had 4 C at 1.89 Å.", "The defect's own relaxation in HSE06 gained 0.01 eV at +1, 0.01 eV at 0, 0.01 eV at −1, 0.01 eV at −2 and 0.01 eV at −3.", "At a charge of −1 the defect can capture a hole from the valence-band top, which frees 1.22 eV. The atoms then move, by 0.8 amu^½ Å in mass-weighted distance, and give 0.36 eV to phonons, so the emission peaks at 0.86 eV. Of that relaxation, 0.11 eV is the correction for the cell's size, mostly for the ions' polarisation beyond it. The motion and its forces are only those within the cell. By the forces that set off that motion, the phonons' mean energy is 74 meV, and so the Huang–Rhys factor is 4.8. That makes the band 0.38 eV wide at half its height in the cold, and 0.40 eV at 300 K. The two states' parabolas cross 0.52 eV up, which is the classical barrier to capture without light. Any error in HSE06's gap passes into these energies. Stiff modes rule the phonons' mean energy, so the Huang–Rhys factor is a lower bound. This hybrid's light, as it's calculated here, wasn't checked against measurement.", "That near the conduction-band bottom, and at so high a charge, (−2/−3) may not lie in the gap at all, given the error of the correction for the cell's size.", "The search can miss holes that are trapped on separate anions, and the hybrid was given a further start for them only where its notes say so, on one choice of atoms. So a state with several holes may lie lower than any here, by some tenths of an eV or more, which would move or add levels on the valence band's side.", "A further hole began with its spin parallel to the others. "], "on DD-RSH-CAM": ["Our DFT code then relaxed the perfect cell and six of the defect's structures in DD-RSH-CAM, on the same lattice. The perfect cell's atoms hardly moved. The valence-band top is the perfect cell's highest level, moved by DD-RSH-CAM's step from its k-point to the true top, and the gap of 2.4 eV is DD-RSH-CAM's by our DFT code. DD-RSH-CAM's share of exact exchange falls from 100% at short range to 15% at long range, which is the inverse of the crystal's electronic permittivity, and is half way between at 0.3 Å.", "At each structure's end our DFT code searched for a lower electronic state, with the net spin free. The atoms were held in that search, so it can miss a state that is lower only once they have moved. For the states that count it found none more than 0.03 eV lower.", "At a charge of +1 the defect was also relaxed from this hybrid's state at a charge of 0, with a further hole put on another C nearby, which gave no clearly lower state with that hole trapped.", "With r²SCAN, VASP also relaxed the states that are stable or nearly so in a larger supercell, of 144 atoms whose images lie 12.7 Å apart, and corrected them likewise. That changed their energies by −0.02 eV at 0, −0.01 eV at −1, −0.03 eV at −2 and −0.12 eV at −3. DD-RSH-CAM wasn't run in that cell, and its energies at those charges are given the same changes. Any other charge takes the change of the nearest one that was repeated.", "That puts (0/−1) 0.82 eV and (−1/−2) 0.34 eV below HSE06's conduction-band bottom.", "At a charge of −3, it has 4 C at 2.04 Å, where Si had 4 C at 1.89 Å. At a charge of −2, with one unpaired electron and 51% of the atoms' spin on one C, it has 4 C at 2.00 to 2.22 Å, where Si had 4 C at 1.89 Å. At a charge of −1, with two unpaired electrons and 51% of the atoms' spin on two C, it has 4 C at 1.99 to 2.15 Å, where Si had 4 C at 1.89 Å. At a charge of 0, with three unpaired electrons and 59% of the atoms' spin on four C, it has 4 C at 2.09 Å, where Si had 4 C at 1.89 Å. At a charge of +1, with two unpaired electrons and 61% of the atoms' spin on four C, it has 4 C at 2.09 to 2.19 Å, where Si had 4 C at 1.89 Å.", "The defect's own relaxation in DD-RSH-CAM gained 0.01 eV at +1, 0.01 eV at 0, 0.01 eV at −1, 0.01 eV at −2 and 0.00 eV at −3.", "Of that relaxation, 0.11 eV is the correction for the cell's size, mostly for the ions' polarisation beyond it. The motion and its forces are only those within the cell. By the forces that set off that motion, the phonons' mean energy is 74 meV, and so the Huang–Rhys factor is 4.9. That makes the band 0.39 eV wide at half its height in the cold, and 0.41 eV at 300 K. The two states' parabolas cross 0.76 eV up, which is the classical barrier to capture without light. Any error in DD-RSH-CAM's gap passes into these energies. Stiff modes rule the phonons' mean energy, so the Huang–Rhys factor is a lower bound. This hybrid's light, as it's calculated here, wasn't checked against measurement.", "That near the conduction-band bottom, and at so high a charge, (−2/−3) may not lie in the gap at all, given the error of the correction for the cell's size.", "The search can miss holes that are trapped on separate anions, and the hybrid was given a further start for them only where its notes say so, on one choice of atoms. So a state with several holes may lie lower than any here, by some tenths of an eV or more, which would move or add levels on the valence band's side.", "A further hole began with its spin parallel to the others. "]}, "run_times": ["HSE06 single point, with a search for lower states, in our DFT code, 2 runs (72 atoms): 85 to 122 s each on 8 vCPUs (AMD EPYC, Intel Xeon).", "HSE06 relaxation, with a search for lower states, in our DFT code, 2 runs (72 atoms): 34 to 679 s each on 8 vCPUs (AMD EPYC).", "HSE06 band edges of the host in our DFT code (2 atoms): 5 s on 16 vCPUs (AMD EPYC).", "HSE06 relaxation, with a search for lower states, in our DFT code, 5 runs (72 atoms): 13 to 31 s each on one H200.", "DD-RSH-CAM single point, with a search for lower states, in our DFT code (72 atoms): 107 s on 8 vCPUs (AMD EPYC).", "DD-RSH-CAM relaxation, with a search for lower states, in our DFT code, 2 runs (72 atoms): 48 to 948 s each on 8 vCPUs (AMD EPYC).", "DD-RSH-CAM band edges of the host in our DFT code (2 atoms): 7 s on 16 vCPUs (AMD EPYC).", "DD-RSH-CAM relaxation, with a search for lower states, in our DFT code, 5 runs (72 atoms): 20 to 35 s each on one H200.", "DD-RSH-CAM single point, with a search for lower states, in our DFT code (72 atoms): 19 s on one H200.", "HSE06 single point of a reference in our DFT code, 2 runs (1 to 2 atoms): 7 to 16 s each on 8 vCPUs (AMD EPYC, Intel Xeon).", "r²SCAN single point, with a search for lower states, in our DFT code, 4 runs (72 atoms): 36 to 69 s each on 8 vCPUs (AMD EPYC, Intel Xeon).", "r²SCAN single point of a reference in our DFT code, 2 runs (1 to 2 atoms): 2 to 3 s each on 8 vCPUs (AMD EPYC)."]}